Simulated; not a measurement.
{"material": "amorphous Ti₀.₇Al₀.₃O₁.₈₅ on 4H-SiC", "family": "amorphous insulators on GaN and silicon carbide", "design": {"channel": "4H-SiC", "host": "Ti", "guest": "Al", "share": 0.3, "nitrogen": 0}, "what": "one periodic stack of amorphous Ti₀.₇Al₀.₃O₁.₈₅ and 4H-SiC(0001), with two interfaces", "formula": "Al10Ti24C120H24O75Si120", "method": "Quenched from the melt with the learned potential PET-MAD, and partly relaxed in r²SCAN with the channel's inner planes held. The barriers use this stack's line-up, HSE06 edges for the channel, and dielectric-dependent PBE0 edges for the vibrating glass. The channel is two mirrored halves, whose backs are capped with hydrogen and face each other across a gap.", "check_against_measurements": {"summary": "Barriers for holes were compared with 18 photoemission values from three groups, mostly of simple oxides on GaN. A change of insulator within one group's values was 0.63 eV off, against 1.03 eV for predicting no change, but among the metal oxides alone it was hardly better than predicting no change. Barriers for electrons failed the same check (1.6 eV off, no better than no change), and oxynitrides, the interface's own dipole and the other properties are unchecked.", "properties": {"barrier for holes": {"bar": "missed, with an error in a change of 0.63 eV, where 0.5 was allowed and predicting no change gives 1.03", "least_change_taken_as_resolved": "0.65 eV"}}, "failed": {"barrier for electrons": "an error in a change of 1.63 eV, against a bar of 0.50 and 1.60 for predicting no change"}}, "known_limit": "Against 12 measured cases on GaN and SiC, ten of this method's conduction edges were within about 0.8 eV, as often high as low. MgO's was about 3 eV too low, and that of an oxide of Al and Ti 1.5 eV too high. So a change in the barrier for electrons between insulators was no better than predicting none.", "caveats": ["By our own rule, a cell is partly crystallised if its cations' strongest Bragg peak is over half a perfect crystal's. Glassy ones have 0.15 to 0.4 of it, and some lie between.", "The hybrid's gaps of these glasses can miss those of real films by about 2 eV either way. Silica's is 9.9 eV against a measured 8.9 (Afanas'ev and Stesmans, 2000), and MgO's barriers on GaN are 2.3 eV for holes and 0.1 for electrons, against a measured 1.2 and 2.8 (Supardan and colleagues, 2019)."], "why_null": "On GaN, this method put the conduction edge about 3 eV too low for MgO, and 1.5 eV too high for an oxide of Al and Ti, so it gives no barrier for electrons for insulators like those.", "quench_ps": 13.8, "partly_crystallised": false, "strongest_bragg_peak_of_the_cations": 0.373, "barriers_ev": {"electrons": null, "holes": 2.659}, "r2scan_gap_at_one_k_point_ev": 1.552, "largest_force_left_ev_angstrom": 0.115, "structure_from_learned_potential": {"lattice_angstrom": [[9.228, 5.328, 0.0], [-9.228, 5.328, 0.0], [0.0, 0.0, 44.28]], "sites_fractional": [["Si", 0.9949, 0.5012, 0.6159], ["Si", 0.164, 0.832, 0.619], ["Si", 0.0008, 0.0025, 0.6176], ["Si", 0.1621, 0.3357, 0.6203], ["Si", 0.3313, 0.6706, 0.6195], ["Si", 0.3311, 0.1712, 0.6188], ["Si", 0.498, 0.5031, 0.6191], ["Si", 0.6694, 0.8428, 0.6213], ["Si", 0.4942, 0.0039, 0.6203], ["Si", 0.6622, 0.34, 0.62], ["Si", 0.8341, 0.6691, 0.6192], ["Si", 0.8323, 0.17, 0.6197], ["C", 0.1651, 0.6681, 0.6037], ["C", 0.329, 0.0022, 0.6051], ["C", 0.1663, 0.1722, 0.6048], ["C", 0.3301, 0.5019, 0.6059], ["C", 0.4999, 0.8386, 0.6061], ["C", 0.4965, 0.336, 0.6043], ["C", 0.6663, 0.672, 0.6064], ["C", 0.8342, 0.0044, 0.6047], ["C", 0.6637, 0.1703, 0.6065], ["C", 0.8285, 0.5012, 0.6036], ["C", 0.0001, 0.8356, 0.6043], ["C", 0.9981, 0.3348, 0.6045], ["Si", 0.1667, 0.6673, 0.5617], ["Si", 0.3325, 0.0003, 0.5623], ["Si", 0.1669, 0.1681, 0.5621], ["Si", 0.3324, 0.5, 0.5627], ["Si", 0.5003, 0.8346, 0.5629], ["Si", 0.4995, 0.3337, 0.5621], ["Si", 0.6666, 0.668, 0.5629], ["Si", 0.8331, 0.0005, 0.5623], ["Si", 0.666, 0.1672, 0.563], ["Si", 0.8318, 0.4999, 0.5617], ["Si", 0.0001, 0.8335, 0.562], ["Si", 0.9998, 0.333, 0.562], ["C", 0.1667, 0.5, 0.5479], ["C", 0.3333, 0.8333, 0.5479], ["C", 0.1667, 1.0, 0.5479], ["C", 0.3333, 0.3333, 0.5479], ["C", 0.5, 0.6667, 0.5479], ["C", 0.5, 0.1667, 0.5479], ["C", 0.6667, 0.5, 0.5479], ["C", 0.8333, 0.8333, 0.5479], ["C", 0.6667, 1.0, 0.5479], ["C", 0.8333, 0.3333, 0.5479], ["C", 0.0, 0.6667, 0.5479], ["C", 0.0, 0.1667, 0.5479], ["Si", 0.1667, 0.5, 0.5052], ["Si", 0.3333, 0.8333, 0.5052], ["Si", 0.1667, 1.0, 0.5052], ["Si", 0.3333, 0.3333, 0.5052], ["Si", 0.5, 0.6667, 0.5052], ["Si", 0.5, 0.1667, 0.5052], ["Si", 0.6667, 0.5, 0.5052], ["Si", 0.8333, 0.8333, 0.5052], ["Si", 0.6667, 1.0, 0.5052], ["Si", 0.8333, 0.3333, 0.5052], ["Si", 0.0, 0.6667, 0.5052], ["Si", 0.0, 0.1667, 0.5052], ["C", 0.1667, 0.6667, 0.4909], ["C", 0.3333, 0.0, 0.4909], ["C", 0.1667, 0.1667, 0.4909], ["C", 0.3333, 0.5, 0.4909], ["C", 0.5, 0.8333, 0.4909], ["C", 0.5, 0.3333, 0.4909], ["C", 0.6667, 0.6667, 0.4909], ["C", 0.8333, 0.0, 0.4909], ["C", 0.6667, 0.1667, 0.4909], ["C", 0.8333, 0.5, 0.4909], ["C", 0.0, 0.8333, 0.4909], ["C", 0.0, 0.3333, 0.4909], ["Si", 0.1667, 0.6667, 0.4483], ["Si", 0.3333, 0.0, 0.4483], ["Si", 0.1667, 0.1667, 0.4483], ["Si", 0.3333, 0.5, 0.4483], ["Si", 0.5, 0.8333, 0.4483], ["Si", 0.5, 0.3333, 0.4483], ["Si", 0.6667, 0.6667, 0.4483], ["Si", 0.8333, 0.0, 0.4483], ["Si", 0.6667, 0.1667, 0.4483], ["Si", 0.8333, 0.5, 0.4483], ["Si", 0.0, 0.8333, 0.4483], ["Si", 0.0, 0.3333, 0.4483], ["C", 1.0, 0.5, 0.4342], ["C", 0.1667, 0.8333, 0.4342], ["C", 0.0, 0.0, 0.4342], ["C", 0.1667, 0.3333, 0.4342], ["C", 0.3333, 0.6667, 0.4342], ["C", 0.3333, 0.1667, 0.4342], ["C", 0.5, 0.5, 0.4342], ["C", 0.6667, 0.8333, 0.4342], ["C", 0.5, 1.0, 0.4342], ["C", 0.6667, 0.3333, 0.4342], ["C", 0.8333, 0.6667, 0.4342], ["C", 0.8333, 0.1667, 0.4342], ["Si", 1.0, 0.5, 0.3914], ["Si", 0.1667, 0.8333, 0.3914], ["Si", 0.0, 0.0, 0.3914], ["Si", 0.1667, 0.3333, 0.3914], ["Si", 0.3333, 0.6667, 0.3914], ["Si", 0.3333, 0.1667, 0.3914], ["Si", 0.5, 0.5, 0.3914], ["Si", 0.6667, 0.8333, 0.3914], ["Si", 0.5, 1.0, 0.3914], ["Si", 0.6667, 0.3333, 0.3914], ["Si", 0.8333, 0.6667, 0.3914], ["Si", 0.8333, 0.1667, 0.3914], ["C", 0.1667, 0.6667, 0.3772], ["C", 0.3333, 0.0, 0.3772], ["C", 0.1667, 0.1667, 0.3772], ["C", 0.3333, 0.5, 0.3772], ["C", 0.5, 0.8333, 0.3772], ["C", 0.5, 0.3333, 0.3772], ["C", 0.6667, 0.6667, 0.3772], ["C", 0.8333, 0.0, 0.3772], ["C", 0.6667, 0.1667, 0.3772], ["C", 0.8333, 0.5, 0.3772], ["C", 0.0, 0.8333, 0.3772], ["C", 0.0, 0.3333, 0.3772], ["H", 0.1667, 0.6667, 0.353], ["H", 0.3333, 0.0, 0.353], ["H", 0.1667, 0.1667, 0.353], ["H", 0.3333, 0.5, 0.353], ["H", 0.5, 0.8333, 0.353], ["H", 0.5, 0.3333, 0.353], ["H", 0.6667, 0.6667, 0.353], ["H", 0.8333, 0.0, 0.353], ["H", 0.6667, 0.1667, 0.353], ["H", 0.8333, 0.5, 0.353], ["H", 0.0, 0.8333, 0.353], ["H", 0.0, 0.3333, 0.353], ["Si", 0.0036, 0.5022, 0.999], ["Si", 0.1686, 0.8411, 0.0001], ["Si", 0.0005, 0.0038, 0.9995], ["Si", 0.1672, 0.3339, 0.0005], ["Si", 0.3326, 0.6662, 0.9985], ["Si", 0.333, 0.1678, 0.001], ["Si", 0.4978, 0.4993, 0.0002], ["Si", 0.6649, 0.8321, 0.9996], ["Si", 0.5081, 0.0023, 0.999], ["Si", 0.6666, 0.3321, 0.0005], ["Si", 0.8344, 0.6675, 0.9986], ["Si", 0.836, 0.1694, 0.9996], ["C", 0.1682, 0.6709, 0.0129], ["C", 0.339, 0.0034, 0.0138], ["C", 0.1663, 0.1674, 0.0151], ["C", 0.3325, 0.5013, 0.0144], ["C", 0.4985, 0.8311, 0.0138], ["C", 0.5003, 0.3343, 0.0143], ["C", 0.6669, 0.666, 0.0133], ["C", 0.8322, 0.9997, 0.0136], ["C", 0.6703, 0.1687, 0.0147], ["C", 0.8356, 0.5014, 0.013], ["C", 0.9987, 0.8354, 0.0137], ["C", 0.0017, 0.3358, 0.0141], ["Si", 0.1672, 0.6675, 0.0562], ["Si", 0.3347, 0.0006, 0.0566], ["Si", 0.1664, 0.1667, 0.0571], ["Si", 0.3331, 0.5005, 0.0568], ["Si", 0.4994, 0.8327, 0.0564], ["Si", 0.4999, 0.3334, 0.0569], ["Si", 0.6668, 0.6667, 0.0564], ["Si", 0.833, 0.9998, 0.0565], ["Si", 0.6673, 0.1668, 0.0568], ["Si", 0.8341, 0.5004, 0.0563], ["Si", 0.9994, 0.8337, 0.0565], ["Si", 0.0001, 0.3338, 0.0567], ["C", 0.1667, 0.5, 0.071], ["C", 0.3333, 0.8333, 0.071], ["C", 0.1667, 1.0, 0.071], ["C", 0.3333, 0.3333, 0.071], ["C", 0.5, 0.6667, 0.071], ["C", 0.5, 0.1667, 0.071], ["C", 0.6667, 0.5, 0.071], ["C", 0.8333, 0.8333, 0.071], ["C", 0.6667, 1.0, 0.071], ["C", 0.8333, 0.3333, 0.071], ["C", 0.0, 0.6667, 0.071], ["C", 0.0, 0.1667, 0.071], ["Si", 0.1667, 0.5, 0.1137], ["Si", 0.3333, 0.8333, 0.1137], ["Si", 0.1667, 1.0, 0.1137], ["Si", 0.3333, 0.3333, 0.1137], ["Si", 0.5, 0.6667, 0.1137], ["Si", 0.5, 0.1667, 0.1137], ["Si", 0.6667, 0.5, 0.1137], ["Si", 0.8333, 0.8333, 0.1137], ["Si", 0.6667, 1.0, 0.1137], ["Si", 0.8333, 0.3333, 0.1137], ["Si", 0.0, 0.6667, 0.1137], ["Si", 0.0, 0.1667, 0.1137], ["C", 0.1667, 0.6667, 0.128], ["C", 0.3333, 0.0, 0.128], ["C", 0.1667, 0.1667, 0.128], ["C", 0.3333, 0.5, 0.128], ["C", 0.5, 0.8333, 0.128], ["C", 0.5, 0.3333, 0.128], ["C", 0.6667, 0.6667, 0.128], ["C", 0.8333, 0.0, 0.128], ["C", 0.6667, 0.1667, 0.128], ["C", 0.8333, 0.5, 0.128], ["C", 0.0, 0.8333, 0.128], ["C", 0.0, 0.3333, 0.128], ["Si", 0.1667, 0.6667, 0.1706], ["Si", 0.3333, 0.0, 0.1706], ["Si", 0.1667, 0.1667, 0.1706], ["Si", 0.3333, 0.5, 0.1706], ["Si", 0.5, 0.8333, 0.1706], ["Si", 0.5, 0.3333, 0.1706], ["Si", 0.6667, 0.6667, 0.1706], ["Si", 0.8333, 0.0, 0.1706], ["Si", 0.6667, 0.1667, 0.1706], ["Si", 0.8333, 0.5, 0.1706], ["Si", 0.0, 0.8333, 0.1706], ["Si", 0.0, 0.3333, 0.1706], ["C", 1.0, 0.5, 0.1847], ["C", 0.1667, 0.8333, 0.1847], ["C", 0.0, 0.0, 0.1847], ["C", 0.1667, 0.3333, 0.1847], ["C", 0.3333, 0.6667, 0.1847], ["C", 0.3333, 0.1667, 0.1847], ["C", 0.5, 0.5, 0.1847], ["C", 0.6667, 0.8333, 0.1847], ["C", 0.5, 1.0, 0.1847], ["C", 0.6667, 0.3333, 0.1847], ["C", 0.8333, 0.6667, 0.1847], ["C", 0.8333, 0.1667, 0.1847], ["Si", 1.0, 0.5, 0.2274], ["Si", 0.1667, 0.8333, 0.2274], ["Si", 0.0, 0.0, 0.2274], ["Si", 0.1667, 0.3333, 0.2274], ["Si", 0.3333, 0.6667, 0.2274], ["Si", 0.3333, 0.1667, 0.2274], ["Si", 0.5, 0.5, 0.2274], ["Si", 0.6667, 0.8333, 0.2274], ["Si", 0.5, 1.0, 0.2274], ["Si", 0.6667, 0.3333, 0.2274], ["Si", 0.8333, 0.6667, 0.2274], ["Si", 0.8333, 0.1667, 0.2274], ["C", 0.1667, 0.6667, 0.2417], ["C", 0.3333, 0.0, 0.2417], ["C", 0.1667, 0.1667, 0.2417], ["C", 0.3333, 0.5, 0.2417], ["C", 0.5, 0.8333, 0.2417], ["C", 0.5, 0.3333, 0.2417], ["C", 0.6667, 0.6667, 0.2417], ["C", 0.8333, 0.0, 0.2417], ["C", 0.6667, 0.1667, 0.2417], ["C", 0.8333, 0.5, 0.2417], ["C", 0.0, 0.8333, 0.2417], ["C", 0.0, 0.3333, 0.2417], ["H", 0.1667, 0.6667, 0.2659], ["H", 0.3333, 0.0, 0.2659], ["H", 0.1667, 0.1667, 0.2659], ["H", 0.3333, 0.5, 0.2659], ["H", 0.5, 0.8333, 0.2659], ["H", 0.5, 0.3333, 0.2659], ["H", 0.6667, 0.6667, 0.2659], ["H", 0.8333, 0.0, 0.2659], ["H", 0.6667, 0.1667, 0.2659], ["H", 0.8333, 0.5, 0.2659], ["H", 0.0, 0.8333, 0.2659], ["H", 0.0, 0.3333, 0.2659], ["O", 0.8423, 0.0521, 0.9163], ["O", 0.7426, 0.8527, 0.7179], ["O", 0.4802, 0.4921, 0.9634], ["O", 0.2281, 0.5206, 0.7682], ["O", 0.5224, 0.2175, 0.706], ["O", 0.9237, 0.6797, 0.8699], ["O", 0.3271, 0.6522, 0.9607], ["Ti", 0.016, 0.0685, 0.7823], ["Al", 0.1581, 0.6378, 0.7794], ["O", 0.6455, 0.3571, 0.6562], ["Ti", 0.2173, 0.3694, 0.8851], ["Ti", 0.805, 0.7211, 0.726], ["Ti", 0.7493, 0.093, 0.7862], ["O", 0.0138, 0.0251, 0.9624], ["O", 0.6663, 0.1537, 0.8121], ["O", 0.0115, 0.8472, 0.9145], ["O", 0.7063, 0.6764, 0.8252], ["O", 0.9795, 0.4882, 0.7722], ["O", 0.7698, 0.6366, 0.7637], ["O", 0.4101, 0.2109, 0.8078], ["O", 0.8356, 0.2067, 0.751], ["Ti", 0.6998, 0.2271, 0.7238], ["O", 0.9818, 0.7581, 0.7091], ["Ti", 0.6454, 0.741, 0.7953], ["O", 0.3188, 0.1729, 0.9639], ["O", 0.4123, 0.8613, 0.8648], ["O", 0.2873, 0.976, 0.9106], ["Ti", 0.1673, 0.0069, 0.9377], ["Ti", 0.3572, 0.537, 0.7338], ["O", 0.5845, 0.9563, 0.7642], ["Ti", 0.5777, 0.8552, 0.7314], ["O", 0.173, 0.1876, 0.919], ["O", 0.5051, 0.7448, 0.8162], ["O", 0.6538, 0.8247, 0.9623], ["O", 0.1708, 0.8007, 0.7635], ["O", 0.8568, 0.6698, 0.655], ["O", 0.6631, 0.6633, 0.9131], ["Ti", 0.6737, 0.001, 0.9334], ["O", 0.6874, 0.8728, 0.6574], ["Al", 0.5786, 0.2488, 0.8229], ["Al", 0.3386, 0.3327, 0.9409], ["O", 0.3269, 0.1758, 0.6568], ["O", 0.143, 0.3244, 0.6584], ["O", 0.7272, 0.4357, 0.8197], ["O", 0.2678, 0.522, 0.8606], ["O", 0.6047, 0.1208, 0.9082], ["O", 0.5337, 0.826, 0.9141], ["O", 0.1473, 0.6625, 0.9062], ["Ti", 0.5502, 0.4134, 0.685], ["O", 0.4722, 0.3155, 0.9175], ["O", 0.7992, 0.9352, 0.7893], ["Ti", 0.3518, 0.7009, 0.841], ["O", 0.6601, 0.3235, 0.9641], ["O", 0.6956, 0.5577, 0.7054], ["O", 0.9578, 0.1161, 0.7009], ["Ti", 0.1084, 0.799, 0.8859], ["O", 0.0643, 0.3546, 0.9104], ["Al", 0.1423, 0.8907, 0.7286], ["Ti", 0.2801, 0.1251, 0.8379], ["O", 0.4682, 0.0104, 0.6571], ["O", 0.2186, 0.6925, 0.8161], ["O", 0.1318, 0.3997, 0.7188], ["O", 0.9553, 0.6831, 0.8065], ["Ti", 0.1565, 0.5377, 0.9325], ["O", 0.0255, 0.5088, 0.9618], ["O", 0.1674, 0.3299, 0.9632], ["Ti", 0.1162, 0.1458, 0.683], ["O", 0.4964, 0.4968, 0.656], ["O", 0.1687, 0.8745, 0.9642], ["O", 0.8352, 0.667, 0.9616], ["O", 0.5402, 0.0076, 0.9634], ["O", 0.5309, 0.6715, 0.7564], ["Ti", 0.6263, 0.3045, 0.924], ["O", 0.3271, 0.6741, 0.6557], ["O", 0.114, 0.0107, 0.809], ["O", 0.4049, 0.4243, 0.7143], ["Al", 0.8283, 0.6207, 0.8359], ["O", 0.2014, 0.0603, 0.7073], ["Ti", 0.0275, 0.4042, 0.6857], ["O", 0.6906, 0.3389, 0.7569], ["Al", 0.7824, 0.0216, 0.6821], ["O", 0.8396, 0.1742, 0.6565], ["O", 0.2994, 0.8952, 0.7084], ["O", 0.2351, 0.2452, 0.8573], ["Al", 0.0043, 0.1786, 0.9376], ["O", 0.3433, 0.4881, 0.9164], ["Ti", 0.4366, 0.0205, 0.8839], ["Ti", 0.8081, 0.4935, 0.779], ["O", 0.6525, 0.0341, 0.7074], ["O", 0.8495, 0.3508, 0.7027], ["Al", 0.9981, 0.6673, 0.6748], ["O", 0.1609, 0.813, 0.6563], ["O", 0.9856, 0.5015, 0.6527], ["O", 0.1051, 0.606, 0.6976], ["O", 0.3982, 0.711, 0.7135], ["Al", 0.2835, 0.7429, 0.6869], ["Ti", 0.8251, 0.6599, 0.9202], ["Ti", 0.5187, 0.6746, 0.9332], ["O", 0.0144, 0.9143, 0.7567], ["Al", 0.0684, 0.8448, 0.7888], ["O", 0.1292, 0.2184, 0.7585], ["Ti", 0.3757, 0.0676, 0.6853], ["Ti", 0.0453, 0.3359, 0.7597], ["O", 0.4801, 0.1722, 0.8579], ["O", 0.0175, 0.0104, 0.6545], ["O", 0.2101, 0.938, 0.8567], ["O", 0.7785, 0.4762, 0.9115], ["O", 0.8504, 0.1692, 0.9629], ["O", 0.959, 0.2045, 0.7967]]}, "structure_after_r2scan": {"lattice_angstrom": [[9.228, 5.328, 0.0], [-9.228, 5.328, 0.0], [0.0, 0.0, 44.28]], "sites_fractional": [["Si", 0.995, 0.4983, 0.6156], ["Si", 0.1641, 0.8307, 0.6187], ["Si", 0.0026, 0.9996, 0.617], ["Si", 0.1617, 0.3314, 0.6204], ["Si", 0.3327, 0.6684, 0.62], ["Si", 0.3327, 0.1684, 0.6191], ["Si", 0.4982, 0.4995, 0.6192], ["Si", 0.6694, 0.8385, 0.6206], ["Si", 0.4953, 0.9996, 0.6192], ["Si", 0.6626, 0.3354, 0.619], ["Si", 0.8352, 0.6662, 0.6196], ["Si", 0.8334, 0.1686, 0.6189], ["C", 0.1658, 0.6659, 0.6042], ["C", 0.33, 0.0002, 0.605], ["C", 0.1678, 0.1699, 0.6049], ["C", 0.3303, 0.4993, 0.6064], ["C", 0.5003, 0.8349, 0.6057], ["C", 0.497, 0.3334, 0.6042], ["C", 0.6666, 0.6686, 0.6067], ["C", 0.835, 0.0023, 0.6048], ["C", 0.6647, 0.1671, 0.606], ["C", 0.8288, 0.4987, 0.6035], ["C", 0.9994, 0.8325, 0.604], ["C", 0.9989, 0.3328, 0.6044], ["Si", 0.1669, 0.6669, 0.5619], ["Si", 0.3324, 1.0, 0.5622], ["Si", 0.1675, 0.1679, 0.5621], ["Si", 0.3323, 0.4995, 0.5628], ["Si", 0.5002, 0.8336, 0.5627], ["Si", 0.4993, 0.3332, 0.562], ["Si", 0.6668, 0.6672, 0.563], ["Si", 0.8333, 0.0002, 0.5622], ["Si", 0.6662, 0.1667, 0.5625], ["Si", 0.8318, 0.4996, 0.5616], ["Si", 0.9998, 0.8328, 0.5618], ["Si", 0.0001, 0.3328, 0.5618], ["C", 0.1667, 0.5, 0.5479], ["C", 0.3333, 0.8333, 0.5479], ["C", 0.1667, 1.0, 0.5479], ["C", 0.3333, 0.3333, 0.5479], ["C", 0.5, 0.6667, 0.5479], ["C", 0.5, 0.1667, 0.5479], ["C", 0.6667, 0.5, 0.5479], ["C", 0.8333, 0.8333, 0.5479], ["C", 0.6667, 1.0, 0.5479], ["C", 0.8333, 0.3333, 0.5479], ["C", 0.0, 0.6667, 0.5479], ["C", 0.0, 0.1667, 0.5479], ["Si", 0.1667, 0.5, 0.5052], ["Si", 0.3333, 0.8333, 0.5052], ["Si", 0.1667, 1.0, 0.5052], ["Si", 0.3333, 0.3333, 0.5052], ["Si", 0.5, 0.6667, 0.5052], ["Si", 0.5, 0.1667, 0.5052], ["Si", 0.6667, 0.5, 0.5052], ["Si", 0.8333, 0.8333, 0.5052], ["Si", 0.6667, 1.0, 0.5052], ["Si", 0.8333, 0.3333, 0.5052], ["Si", 0.0, 0.6667, 0.5052], ["Si", 0.0, 0.1667, 0.5052], ["C", 0.1667, 0.6667, 0.4909], ["C", 0.3333, 0.0, 0.4909], ["C", 0.1667, 0.1667, 0.4909], ["C", 0.3333, 0.5, 0.4909], ["C", 0.5, 0.8333, 0.4909], ["C", 0.5, 0.3333, 0.4909], ["C", 0.6667, 0.6667, 0.4909], ["C", 0.8333, 0.0, 0.4909], ["C", 0.6667, 0.1667, 0.4909], ["C", 0.8333, 0.5, 0.4909], ["C", 0.0, 0.8333, 0.4909], ["C", 0.0, 0.3333, 0.4909], ["Si", 0.1667, 0.6667, 0.4483], ["Si", 0.3333, 0.0, 0.4483], ["Si", 0.1667, 0.1667, 0.4483], ["Si", 0.3333, 0.5, 0.4483], ["Si", 0.5, 0.8333, 0.4483], ["Si", 0.5, 0.3333, 0.4483], ["Si", 0.6667, 0.6667, 0.4483], ["Si", 0.8333, 0.0, 0.4483], ["Si", 0.6667, 0.1667, 0.4483], ["Si", 0.8333, 0.5, 0.4483], ["Si", 0.0, 0.8333, 0.4483], ["Si", 0.0, 0.3333, 0.4483], ["C", 1.0, 0.5, 0.4342], ["C", 0.1667, 0.8333, 0.4342], ["C", 0.0, 0.0, 0.4342], ["C", 0.1667, 0.3333, 0.4342], ["C", 0.3333, 0.6667, 0.4342], ["C", 0.3333, 0.1667, 0.4342], ["C", 0.5, 0.5, 0.4342], ["C", 0.6667, 0.8333, 0.4342], ["C", 0.5, 1.0, 0.4342], ["C", 0.6667, 0.3333, 0.4342], ["C", 0.8333, 0.6667, 0.4342], ["C", 0.8333, 0.1667, 0.4342], ["Si", 1.0, 0.5, 0.3914], ["Si", 0.1667, 0.8333, 0.3914], ["Si", 0.0, 0.0, 0.3914], ["Si", 0.1667, 0.3333, 0.3914], ["Si", 0.3333, 0.6667, 0.3914], ["Si", 0.3333, 0.1667, 0.3914], ["Si", 0.5, 0.5, 0.3914], ["Si", 0.6667, 0.8333, 0.3914], ["Si", 0.5, 1.0, 0.3914], ["Si", 0.6667, 0.3333, 0.3914], ["Si", 0.8333, 0.6667, 0.3914], ["Si", 0.8333, 0.1667, 0.3914], ["C", 0.1667, 0.6667, 0.3772], ["C", 0.3333, 0.0, 0.3772], ["C", 0.1667, 0.1667, 0.3772], ["C", 0.3333, 0.5, 0.3772], ["C", 0.5, 0.8333, 0.3772], ["C", 0.5, 0.3333, 0.3772], ["C", 0.6667, 0.6667, 0.3772], ["C", 0.8333, 0.0, 0.3772], ["C", 0.6667, 0.1667, 0.3772], ["C", 0.8333, 0.5, 0.3772], ["C", 0.0, 0.8333, 0.3772], ["C", 0.0, 0.3333, 0.3772], ["H", 0.1667, 0.6667, 0.353], ["H", 0.3333, 0.0, 0.353], ["H", 0.1667, 0.1667, 0.353], ["H", 0.3333, 0.5, 0.353], ["H", 0.5, 0.8333, 0.353], ["H", 0.5, 0.3333, 0.353], ["H", 0.6667, 0.6667, 0.353], ["H", 0.8333, 0.0, 0.353], ["H", 0.6667, 0.1667, 0.353], ["H", 0.8333, 0.5, 0.353], ["H", 0.0, 0.8333, 0.353], ["H", 0.0, 0.3333, 0.353], ["Si", 0.0037, 0.4993, 0.9992], ["Si", 0.1689, 0.8381, 0.0006], ["Si", 0.0012, 0.001, 0.9998], ["Si", 0.1671, 0.3316, 0.0008], ["Si", 0.3333, 0.6639, 0.9988], ["Si", 0.3333, 0.1654, 0.0013], ["Si", 0.4979, 0.4969, 0.0004], ["Si", 0.6652, 0.8298, 0.0001], ["Si", 0.5082, 0.0004, 0.9993], ["Si", 0.6663, 0.33, 0.0007], ["Si", 0.8342, 0.6649, 0.9988], ["Si", 0.8359, 0.1666, 0.9999], ["C", 0.1685, 0.6685, 0.0128], ["C", 0.339, 0.0011, 0.0139], ["C", 0.1666, 0.1655, 0.0151], ["C", 0.3327, 0.499, 0.0144], ["C", 0.4989, 0.8295, 0.0139], ["C", 0.5004, 0.3324, 0.0144], ["C", 0.6671, 0.664, 0.0134], ["C", 0.8327, 0.9976, 0.0136], ["C", 0.6706, 0.167, 0.0147], ["C", 0.8357, 0.4992, 0.0129], ["C", 0.9989, 0.8329, 0.0138], ["C", 0.0015, 0.3332, 0.0141], ["Si", 0.1672, 0.667, 0.0563], ["Si", 0.3348, 0.0003, 0.0567], ["Si", 0.1664, 0.1664, 0.0572], ["Si", 0.3331, 0.5, 0.0569], ["Si", 0.4993, 0.8322, 0.0565], ["Si", 0.4998, 0.333, 0.057], ["Si", 0.6667, 0.6662, 0.0565], ["Si", 0.8331, 0.9993, 0.0566], ["Si", 0.6675, 0.1666, 0.0569], ["Si", 0.8341, 0.4999, 0.0563], ["Si", 0.9993, 0.8332, 0.0566], ["Si", 1.0, 0.3333, 0.0568], ["C", 0.1667, 0.5, 0.071], ["C", 0.3333, 0.8333, 0.071], ["C", 0.1667, 1.0, 0.071], ["C", 0.3333, 0.3333, 0.071], ["C", 0.5, 0.6667, 0.071], ["C", 0.5, 0.1667, 0.071], ["C", 0.6667, 0.5, 0.071], ["C", 0.8333, 0.8333, 0.071], ["C", 0.6667, 1.0, 0.071], ["C", 0.8333, 0.3333, 0.071], ["C", 0.0, 0.6667, 0.071], ["C", 0.0, 0.1667, 0.071], ["Si", 0.1667, 0.5, 0.1137], ["Si", 0.3333, 0.8333, 0.1137], ["Si", 0.1667, 1.0, 0.1137], ["Si", 0.3333, 0.3333, 0.1137], ["Si", 0.5, 0.6667, 0.1137], ["Si", 0.5, 0.1667, 0.1137], ["Si", 0.6667, 0.5, 0.1137], ["Si", 0.8333, 0.8333, 0.1137], ["Si", 0.6667, 1.0, 0.1137], ["Si", 0.8333, 0.3333, 0.1137], ["Si", 0.0, 0.6667, 0.1137], ["Si", 0.0, 0.1667, 0.1137], ["C", 0.1667, 0.6667, 0.128], ["C", 0.3333, 0.0, 0.128], ["C", 0.1667, 0.1667, 0.128], ["C", 0.3333, 0.5, 0.128], ["C", 0.5, 0.8333, 0.128], ["C", 0.5, 0.3333, 0.128], ["C", 0.6667, 0.6667, 0.128], ["C", 0.8333, 0.0, 0.128], ["C", 0.6667, 0.1667, 0.128], ["C", 0.8333, 0.5, 0.128], ["C", 0.0, 0.8333, 0.128], ["C", 0.0, 0.3333, 0.128], ["Si", 0.1667, 0.6667, 0.1706], ["Si", 0.3333, 0.0, 0.1706], ["Si", 0.1667, 0.1667, 0.1706], ["Si", 0.3333, 0.5, 0.1706], ["Si", 0.5, 0.8333, 0.1706], ["Si", 0.5, 0.3333, 0.1706], ["Si", 0.6667, 0.6667, 0.1706], ["Si", 0.8333, 0.0, 0.1706], ["Si", 0.6667, 0.1667, 0.1706], ["Si", 0.8333, 0.5, 0.1706], ["Si", 0.0, 0.8333, 0.1706], ["Si", 0.0, 0.3333, 0.1706], ["C", 1.0, 0.5, 0.1847], ["C", 0.1667, 0.8333, 0.1847], ["C", 0.0, 0.0, 0.1847], ["C", 0.1667, 0.3333, 0.1847], ["C", 0.3333, 0.6667, 0.1847], ["C", 0.3333, 0.1667, 0.1847], ["C", 0.5, 0.5, 0.1847], ["C", 0.6667, 0.8333, 0.1847], ["C", 0.5, 1.0, 0.1847], ["C", 0.6667, 0.3333, 0.1847], ["C", 0.8333, 0.6667, 0.1847], ["C", 0.8333, 0.1667, 0.1847], ["Si", 1.0, 0.5, 0.2274], ["Si", 0.1667, 0.8333, 0.2274], ["Si", 0.0, 0.0, 0.2274], ["Si", 0.1667, 0.3333, 0.2274], ["Si", 0.3333, 0.6667, 0.2274], ["Si", 0.3333, 0.1667, 0.2274], ["Si", 0.5, 0.5, 0.2274], ["Si", 0.6667, 0.8333, 0.2274], ["Si", 0.5, 1.0, 0.2274], ["Si", 0.6667, 0.3333, 0.2274], ["Si", 0.8333, 0.6667, 0.2274], ["Si", 0.8333, 0.1667, 0.2274], ["C", 0.1667, 0.6667, 0.2417], ["C", 0.3333, 0.0, 0.2417], ["C", 0.1667, 0.1667, 0.2417], ["C", 0.3333, 0.5, 0.2417], ["C", 0.5, 0.8333, 0.2417], ["C", 0.5, 0.3333, 0.2417], ["C", 0.6667, 0.6667, 0.2417], ["C", 0.8333, 0.0, 0.2417], ["C", 0.6667, 0.1667, 0.2417], ["C", 0.8333, 0.5, 0.2417], ["C", 0.0, 0.8333, 0.2417], ["C", 0.0, 0.3333, 0.2417], ["H", 0.1667, 0.6667, 0.2659], ["H", 0.3333, 0.0, 0.2659], ["H", 0.1667, 0.1667, 0.2659], ["H", 0.3333, 0.5, 0.2659], ["H", 0.5, 0.8333, 0.2659], ["H", 0.5, 0.3333, 0.2659], ["H", 0.6667, 0.6667, 0.2659], ["H", 0.8333, 0.0, 0.2659], ["H", 0.6667, 0.1667, 0.2659], ["H", 0.8333, 0.5, 0.2659], ["H", 0.0, 0.8333, 0.2659], ["H", 0.0, 0.3333, 0.2659], ["O", 0.8439, 0.0428, 0.9169], ["O", 0.7339, 0.8053, 0.7225], ["O", 0.481, 0.4882, 0.9635], ["O", 0.2237, 0.4865, 0.7651], ["O", 0.5124, 0.1821, 0.7057], ["O", 0.9246, 0.661, 0.871], ["O", 0.3296, 0.6468, 0.9609], ["Ti", 0.0216, 0.038, 0.7824], ["Al", 0.1588, 0.6045, 0.7783], ["O", 0.6422, 0.3408, 0.6556], ["Ti", 0.2171, 0.3501, 0.8861], ["Ti", 0.7991, 0.6737, 0.7243], ["Ti", 0.7539, 0.0616, 0.7873], ["O", 0.0157, 0.0194, 0.9624], ["O", 0.6647, 0.1217, 0.8119], ["O", 0.0131, 0.8363, 0.9147], ["O", 0.7049, 0.6408, 0.8247], ["O", 0.9791, 0.4532, 0.773], ["O", 0.7937, 0.6049, 0.7619], ["O", 0.4167, 0.1908, 0.8096], ["O", 0.8229, 0.1714, 0.7515], ["Ti", 0.6895, 0.208, 0.7248], ["O", 0.983, 0.7276, 0.7092], ["Ti", 0.6459, 0.7162, 0.797], ["O", 0.3198, 0.168, 0.9641], ["O", 0.4058, 0.8361, 0.8654], ["O", 0.2917, 0.9676, 0.9111], ["Ti", 0.1695, 0.9985, 0.9381], ["Ti", 0.3758, 0.5051, 0.7386], ["O", 0.5918, 0.9053, 0.766], ["Ti", 0.5884, 0.8388, 0.7295], ["O", 0.1758, 0.1807, 0.9193], ["O", 0.5139, 0.7278, 0.8193], ["O", 0.6545, 0.8215, 0.9626], ["O", 0.1694, 0.7664, 0.763], ["O", 0.8594, 0.6634, 0.6554], ["O", 0.6626, 0.6594, 0.9134], ["Ti", 0.678, 0.9976, 0.9349], ["O", 0.6874, 0.865, 0.6571], ["Al", 0.5826, 0.2205, 0.8244], ["Al", 0.3421, 0.328, 0.9414], ["O", 0.3339, 0.1707, 0.6577], ["O", 0.1364, 0.3131, 0.6586], ["O", 0.7334, 0.4056, 0.8219], ["O", 0.2673, 0.4984, 0.8602], ["O", 0.6119, 0.1145, 0.909], ["O", 0.5317, 0.8239, 0.9149], ["O", 0.1532, 0.6494, 0.907], ["Ti", 0.5304, 0.3774, 0.6826], ["O", 0.4724, 0.3094, 0.9171], ["O", 0.8104, 0.9065, 0.7914], ["Ti", 0.3522, 0.678, 0.8415], ["O", 0.6576, 0.3186, 0.9642], ["O", 0.6783, 0.5111, 0.7059], ["O", 0.9418, 0.07, 0.7005], ["Ti", 0.1083, 0.7811, 0.8868], ["O", 0.0647, 0.342, 0.9102], ["Al", 0.1415, 0.861, 0.7289], ["Ti", 0.2847, 0.1031, 0.8394], ["O", 0.4735, 0.0017, 0.6562], ["O", 0.2237, 0.6625, 0.8145], ["O", 0.0829, 0.3396, 0.7176], ["O", 0.959, 0.6552, 0.8079], ["Ti", 0.1591, 0.5235, 0.9337], ["O", 0.026, 0.5009, 0.9619], ["O", 0.167, 0.3262, 0.9631], ["Ti", 0.1116, 0.1248, 0.6848], ["O", 0.4941, 0.4845, 0.6563], ["O", 0.17, 0.8682, 0.9643], ["O", 0.8345, 0.6625, 0.9617], ["O", 0.5397, 0.0044, 0.9636], ["O", 0.5329, 0.605, 0.7623], ["Ti", 0.6257, 0.2966, 0.9244], ["O", 0.3352, 0.6741, 0.6564], ["O", 0.1229, 0.9856, 0.8092], ["O", 0.3838, 0.3809, 0.7135], ["Al", 0.8309, 0.5928, 0.8371], ["O", 0.1931, 0.0263, 0.7061], ["Ti", 0.0127, 0.3788, 0.6839], ["O", 0.6842, 0.3105, 0.7587], ["Al", 0.781, 0.0181, 0.6793], ["O", 0.8436, 0.1754, 0.6563], ["O", 0.3004, 0.8644, 0.7085], ["O", 0.238, 0.2226, 0.8585], ["Al", 0.0057, 0.17, 0.9382], ["O", 0.342, 0.4801, 0.9167], ["Ti", 0.4424, 0.9967, 0.8865], ["Ti", 0.8123, 0.4622, 0.7808], ["O", 0.652, 0.0098, 0.7075], ["O", 0.8331, 0.3286, 0.7028], ["Al", 0.0067, 0.6594, 0.6733], ["O", 0.1605, 0.8164, 0.6559], ["O", 0.9822, 0.4944, 0.6525], ["O", 0.108, 0.5792, 0.6973], ["O", 0.4061, 0.676, 0.7172], ["Al", 0.2914, 0.7058, 0.6916], ["Ti", 0.8238, 0.653, 0.9206], ["Ti", 0.5187, 0.6716, 0.9339], ["O", 0.0271, 0.892, 0.7576], ["Al", 0.0742, 0.8156, 0.7897], ["O", 0.1286, 0.1892, 0.7578], ["Ti", 0.3657, 0.0346, 0.6839], ["Ti", 0.0349, 0.2985, 0.7585], ["O", 0.4832, 0.1433, 0.8592], ["O", 0.0262, 0.0058, 0.6536], ["O", 0.2079, 0.9142, 0.8573], ["O", 0.7769, 0.4682, 0.912], ["O", 0.8497, 0.1623, 0.9629], ["O", 0.9587, 0.1741, 0.7963]]}, "definitions": "The barrier for holes is the channel's valence edge less the insulator's, and that for electrons is the insulator's conduction edge less the channel's. By our own rule, the glass's valence edge passes over one filled level for every 20 anions, which in oxides usually puts it 0.2 to 0.7 eV under the highest, and with nitrogen can put it further. Its conduction edge passes over up to as many empty levels that are spread over fewer than ten atoms.", "run_times": ["r²SCAN and HSE06 on the channel's crystal (8 atoms): 8 s on 16 vCPUs (Intel Xeon).", "melt, quench and vibrations of the glass with PET-MAD, 6 runs (114 atoms): 1,011 to 3,259 s each on 4 vCPUs (AMD EPYC, Intel Xeon).", "r²SCAN relaxation of the glass in the DFT code, 6 runs (114 atoms): 155 to 1,145 s each on 16 vCPUs (AMD EPYC, Intel Xeon).", "levels of the glass in the DFT code, once with HSE06 and twice with dielectric-dependent PBE0, 6 runs (114 atoms): 428 to 789 s each on 16 vCPUs (AMD EPYC, Intel Xeon).", "melt and quench of the insulator on the channel with PET-MAD, 10 runs (277 atoms): 610 to 2,053 s each on 16 vCPUs (AMD EPYC, Intel Xeon).", "r²SCAN relaxation of the stack in the DFT code, 10 runs (373 atoms): 211 to 459 s each on 16 vCPUs (AMD EPYC, Intel Xeon)."]}